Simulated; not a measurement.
{"step": "SiH3CH3* → SiH2CH3* + H*", "covered_by": "O*, 13 in the cell, or 13.4 a nm²", "face": "CsCl-type RuSi(110)", "about": "Part of a network of reactions for the thermal atomic layer deposition of RuSi on itself. The slab was cut from the crystal at rev-vdW-DF2's lattice (a = 2.931 Å), and is 6.3 Å thick, with its lowest 50% of atoms held and Ru and Si outermost. In rev-vdW-DF2 it had the lowest surface energy of 8 endings of 5 low-index faces that aren't polar, each in its smallest cell, at chemical potentials midway between those of the film's equilibria with its two neighbouring solids. In rev-vdW-DF2's tests of this slab with Cl, CO and an adatom, a finer k-mesh than the energies' moved an energy of adsorption by up to 0.03 eV (1.5%), a wider cell (where the site was the same) by 0.02 eV (1.1%), and more held layers by 0.04 eV (2.2%), where the percentages are of those energies' mean size. The film is taken to be this form of the crystal, though it may grow in another, or be amorphous.", "method": "Plane-wave PAW DFT in our DFT code. rev-vdW-DF2 made the structures and vibrations, from starts that learned potentials proposed, and r²SCAN+rVV10, optB88-vdW and RPBE are single points on those structures. optB88-vdW is close kin to rev-vdW-DF2, so their agreement shows little. RPBE has no dispersion, so it binds large fragments too weakly, to the slab and to each other. A star marks what is adsorbed. Energies are electronic, with no zero-point energy unless they say so. PET-MAD ran with D3 dispersion. The slab is Ru32Si32, with its lowest 32 atoms held, in a cell of 0.97 nm² by 25 Å, with a dipole correction. Its k-mesh is 2×2 shifted for structures and 3×3 for energies, which are extrapolated from a Gaussian smearing of 0.2 eV. Each energy had a search for lower electronic states. rev-vdW-DF2's also tested for a magnet, and the other methods have spin only where it found one. In a bond or a structure the slab's atoms are marked (s) and the layer's (l), and z is from the slab's highest atom under the layer alone. Atoms count as bonded within 1.22 times the sum of their covalent radii plus 0.1 Å, and hollows of different stacking aren't told apart. Wavenumbers are with the slab held still, so by the reduced mass the stretch of a bond to one of its atoms is too low, by up to about half where that atom is much the lighter. The layer is held still too, so the stretch of a heavy atom's bond to one of its light atoms can be several times too low. The layer's copies are spectators, and whatever the equation names is added to them. Every structure has that same count, which stay whole on the slab but are arranged anew, and its energy is taken against the layer alone, as its own search arranged it, which needn't be the lowest way. What is added can squeeze the spectators into the rest of a small cell, which can cost more than on a wide face at this coverage. Only a metal atom that is added, bare or in a complex, may bond to spectators, and not if one of its ligands is their like. Any other bond to one counts as another species, and so as another step. Whether such a layer would form, or last at a process's temperature, isn't tested here. Each reactant and product is at its lowest found, in a cell of its own with the whole layer. But SiH3CH3* was sought by landing the free molecule, so a lower form may lie behind a barrier. A path may pass through such a form, and the values still count from the given one.", "the_layer_alone_in_rev-vdW-DF2": {"copies_by_their_bonds": {"O to 2 Ru and 1 Si": 5, "O to 2 Si": 5, "O to 1 Ru and 2 Si": 2, "O to 1 Ru and 1 Si": 1}, "copies_under_a_slab_atom": 1, "it_rebuilds_the_face": "It moves atoms of the slab by up to about 1.5 Å."}, "search": "The learned potential PET-MAD began 18 scans and 40 guesses with the bonds half made, tried tops in 64 further arrangements of the spectators, and refined the lowest. DFT tried 3 of its lowest paths, and a lower one may exist. Moves between sites, of the spectators too, are taken to be faster than the step.", "known_errors": ["Against 15 barriers of small molecules on Ru, Rh, Ir and NiAl, derived from measurements (three are those of functionals that match molecular beams, one of them RPBE), the mean absolute error was 0.41 eV (46% of the mean size) in rev-vdW-DF2, 0.50 (55%) in r²SCAN+rVV10, 0.35 (39%) in optB88-vdW and 0.16 (18%) in RPBE. On average rev-vdW-DF2 put the 7 from the gas 0.56 eV (77%) too low, the 5 splittings on the surface 0.29 eV (31%) too low and the 3 recombinations 0.28 eV (22%) too high. In rev-vdW-DF2, 29 differences between them of over 0.2 eV (0.87 on average) were 58% off, and 86% had the right sign. So rev-vdW-DF2 missed our pass mark (0.2 eV and 25%, with differences under 50% off and 85% right in sign). RPBE met it. Trends between faces are barely tested. No measured case had a halogen, a precursor or a large ligand, or was on Mo or a silicide.", "That check is of clean faces. Among spectators only two values were checked, water's binding among O on Ru and CO's barrier to burning among O on Rh (with 0.44 of a layer, against the measured 0.5), and the mean absolute error was 0.18 eV (20% of the mean size) in rev-vdW-DF2, 0.33 (37%) in r²SCAN+rVV10, 0.18 (21%) in optB88-vdW and 0.27 (30%) in RPBE. These are too few for a pass.", "A lower arrangement may exist. A fragment that is no step's reactant has seldom had such a start.", "Of 161 random states and tops on covered faces, a search twice as long from another seed found one lower by over 0.1 eV for 29 (18%), by 1.12 eV at most, and only a higher one for 25. It found one for 1 of the 2 that had none.", "In 14 random cases with no spin in the narrower cells, VASP's r²SCAN+rVV10 gave the saddles' heights over their two ends within 0.008 eV of this program's on average (1.0% of their mean size), and 0.04 eV at worst."], "outcome": "The top is a saddle that was converged on DFT's forces, with a negative curvature along its mode. DFT relaxations from its two sides gave the structures before and after it. Those could stop at 0.05 eV/Å, so either may be a shelf and no true minimum.", "top_above_the_free_molecule_eV": {"covered": {"rev-vdW-DF2": 0.56, "r²SCAN+rVV10": 0.33, "optB88-vdW": 0.6, "RPBE": 1.85, "range": "1.52 eV, 182% of their mean size (0.27 eV without RPBE)", "signs": "agree"}, "clean": {"rev-vdW-DF2": -1.29, "r²SCAN+rVV10": -1.41, "optB88-vdW": -1.11, "RPBE": -0.48}}, "top_above_the_products_eV": {"covered": {"rev-vdW-DF2": 0.8, "r²SCAN+rVV10": 0.58, "optB88-vdW": 1.09, "RPBE": 1.24, "range": "0.66 eV, 71% of their mean size (0.51 eV without RPBE)"}, "clean": {"rev-vdW-DF2": 0.34, "r²SCAN+rVV10": 0.38, "optB88-vdW": 0.37, "RPBE": 0.36}}, "rise_of_the_top_from_the_clean_face_eV": {"rev-vdW-DF2": 1.85, "r²SCAN+rVV10": 1.74, "optB88-vdW": 1.71, "RPBE": 2.33, "range": "0.62 eV, 33% of their mean size (0.14 eV without RPBE)", "signs": "agree"}, "rates": {"about": "By transition-state theory, at kT/h over the highest in free energy of the top and the two sides, with no tunnelling, diffusion or count of equivalent paths. Where two fragments meet, a constant is per site, and is to be multiplied by both coverages. The adsorbate's atoms vibrate harmonically on a rigid slab, with imaginary modes and those under 50 cm⁻¹ raised to that, which understates the entropy of what is loosely bound. They leave out the layer's own vibrations and the entropy of its arrangements. The reactants apart have no energy here, so no rise to them is counted.", "°C": [200, 300, 400], "backward": {"rev-vdW-DF2_zero_point_change_to_the_top_eV": -0.02, "rev-vdW-DF2_prefactor_over_the_top_at_300_°C_per_s": "4.5e+12", "log10_rate_constant_per_s": {"rev-vdW-DF2": [4.3, 5.8, 6.9], "r²SCAN+rVV10": [6.7, 7.8, 8.5], "optB88-vdW": [1.3, 3.3, 4.7], "RPBE": [-0.3, 2.0, 3.6], "range": [7.0, 5.8, 4.9], "range_without_RPBE": [5.4, 4.5, 3.8]}}}, "in_rev-vdW-DF2": {"apart": {"SiH2CH3*": "Si to 1 Ru and 1 Si", "H*": "H to 2 Ru"}, "along_the_path": {"before": {"eV_against_the_top_on_the_structures_mesh": -0.41, "parting_Si5–H7_Å": 1.56, "bonded": "H to 1 Ru"}, "top": {"eV_against_the_top_on_the_structures_mesh": 0.0, "parting_Si5–H7_Å": 1.79, "bonded": "Si to 1 Ru; H to 1 Ru"}, "after": {"eV_against_the_top_on_the_structures_mesh": -0.06, "parting_Si5–H7_Å": 2.24, "bonded": "Si to 1 Ru; H to 1 Ru and 1 Si"}}, "at_the_top": {"bonds_to_the_slab_Å": {"Si5–Ru(s)": [2.68], "H7–Ru(s)": [1.68]}, "own_bonds_Å": {"C1–H2": 1.1, "C1–H3": 1.1, "C1–H4": 1.1, "C1–Si5": 1.87, "Si5–H6": 1.49, "Si5–H7": 1.79, "Si5–H8": 1.5}, "bader_charge_e": 0.16, "bader_charges_e": {"C1": -0.76, "H2": 0.03, "H3": 0.06, "H4": 0.05, "Si5": 2.4, "H6": -0.63, "H7": -0.37, "H8": -0.62}, "work_function_eV": {"the_layer_alone": 6.16, "with_it": 5.55}, "wavenumbers_cm-1": "125i 92 93 109 176 219 424 525 633 659 713 782 853 880 906 1245 1396 1406 1701 2140 2176 2941 3025 3062", "to_the_nearest_spectators_Å": ["H4–O(l) 2.48", "H3–O(l) 2.57", "H6–O(l) 2.66"], "structure_Å": "C1 0.00 0.00 2.18; H2 -0.22 -0.02 3.26; H3 -0.25 1.00 1.80; H4 1.07 -0.19 2.04; Si5 -1.06 -1.35 1.45; H6 -2.49 -1.20 1.81; H7 -0.82 -2.17 -0.13; H8 -0.58 -2.68 1.93; Ru(s) -1.54 -1.07 -1.17; O(l) 1.86 0.56 -0.19; O(l) -1.99 2.78 1.17; O(l) -4.19 0.36 0.48"}}, "notes": ["In rev-vdW-DF2 the reactant's state has a rearranged layer and slab, which by themselves lie 0.56 eV below those against which the top is taken. The path wasn't joined to it, so no energy or rate is taken from that state."], "notes_on_the_results": {"doubts": ["SiH2CH3*, with the layer, moves an atom of the slab by about 2.06 Å, so it doesn't simply lie on the face as that was cut.", "H*, with the layer, moves an atom of the slab by about 2.01 Å, so it doesn't simply lie on the face as that was cut.", "In rev-vdW-DF2 1 of 5 starts of H* didn't stay as they were. The lowest of those moved an atom of the surface by 2.4 Å, 0.47 eV above the given state.", "The top, with the layer, moves an atom of the slab by about 1.99 Å, so it doesn't simply lie on the face as that was cut."]}, "run_times": ["a search for a fragment's layers with the learned potential PET-MAD (84 atoms): 2,364 s on 16 vCPUs (AMD EPYC).", "anneals by molecular dynamics, and relaxations with a learned potential, and not DFT (77 atoms): 100 s on one shared H100.", "relaxations with a learned potential, and not DFT (77 atoms): 2 s on one shared H100.", "rev-vdW-DF2 relaxation of a slab in our DFT code, 5 runs (77 atoms): 63 to 96 s each on 16 vCPUs (AMD EPYC).", "rev-vdW-DF2 single point on a slab in our DFT code, with a search for lower electronic states, 6 runs (77 to 85 atoms): 26 to 746 s each on 16 vCPUs (AMD EPYC, Intel Xeon).", "a search for a fragment's poses with the learned potential PET-MAD (72 atoms): 350 s on 16 vCPUs (AMD EPYC).", "a search for a step's saddles with the learned potential PET-MAD, 2 runs (72 to 85 atoms): 666 to 879 s each on 16 vCPUs (AMD EPYC, Intel Xeon).", "a search for a fragment's poses among spectators with the learned potential PET-MAD (85 atoms): 1,155 s on 16 vCPUs (Intel Xeon).", "rev-vdW-DF2 search for a saddle and its ends in our DFT code, with the learned potential PET-MAD choosing the steps (85 atoms): 613 s on 16 vCPUs (AMD EPYC).", "r²SCAN+rVV10 single point on a slab in our DFT code, with a search for lower electronic states, 3 runs (77 to 85 atoms): 181 to 233 s each on 16 vCPUs (Intel Xeon).", "optB88-vdW single point on a slab in our DFT code, with a search for lower electronic states, 3 runs (77 to 85 atoms): 47 to 101 s each on 16 vCPUs (AMD EPYC, Intel Xeon).", "RPBE single point on a slab in our DFT code, with a search for lower electronic states, 3 runs (77 to 85 atoms): 25 to 77 s each on 16 vCPUs (AMD EPYC, Intel Xeon).", "rev-vdW-DF2 force constants of an adsorbate by finite differences in our DFT code, 2 runs (85 atoms): 230 to 285 s each on 16 vCPUs (AMD EPYC)."]}